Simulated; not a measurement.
{"title": "On fluorinated β-Ga₂O₃(010), with 11.6 F per nm², one Ga atom takes 1 OiPr in exchange for the surface's halide", "sort": "ligand exchange", "process": "A model of a step in thermal atomic layer etching. Materials and reagents are varied systematically, so this pair needn't be a known or workable etch.", "surface": "fluorinated β-Ga₂O₃(010), with 11.6 F per nm². The reacting atom is one of the top Ga atoms, chosen for its bonds to F. It starts with 3 F and 2 O as neighbours, of which no F is terminal.", "notation": "Each energy is that of its equation's right side less the left, so it's negative where energy is released. What isn't in square brackets is a gas. OiPr is isopropoxide.", "series": [{"series": "On fluorides and fluorinated surfaces, a metal atom takes 1 OiPr in exchange for the surface's halide", "what_changes": "the surface", "here": "fluorinated β-Ga₂O₃(010), with 11.6 F per nm²"}, {"series": "On fluorinated β-Ga₂O₃(010), with 11.6 F per nm², one Ga atom takes 1 of an anionic ligand in exchange for the surface's halide", "what_changes": "the ligand", "here": "OiPr"}, {"series": "On fluorinated β-Ga₂O₃(010), with 11.6 F per nm², one Ga atom takes one OiPr after another", "what_changes": "their number", "here": 1}], "method": {"slab": "The slab was cut from the bulk crystal, with 6 planes, of which the lowest 2 are held. Some of the top layer's O were each exchanged for two F, at places that were sought with the learned potential PET-MAD and ranked in r²SCAN+rVV10. Its back has the same ending, which is held too. For this record DFT relaxed all but the 48 held atoms of the slab's 136 (Ga₄₈O₅₆F₃₂), in a periodic cell of 11.59 by 12.21 Å at 104° (1.37 nm²) that is 30 Å high.", "dft": "Plane-wave PAW DFT in our DFT code, with a cutoff of 570 eV (around which the plane waves fade out), the Γ point alone, Gaussian smearing of 0.02 eV and a dipole correction. Each gas is one molecule in a box, at the same cutoff. Structures were converged on r²SCAN+rVV10's own forces, to 0.03 eV/Å unless a doubt says otherwise, by our optimiser, in which a learned potential only chooses the next point. Each energy is then a single point with a search for lower electronic states, magnetic ones included. The values in HSE06-D3(BJ), rev-vdW-DF2, RPBE and ωB97M-V are such single points on r²SCAN+rVV10's structures, and not those methods' own minima or saddles. RPBE has no dispersion term, so can put a state that dispersion binds, as it does a large adsorbed molecule, far too high.", "search": "Each changed surface was searched with the potential PET-MAD-S 1.6, learned from r²SCAN without spin, with D3(BJ) added, in 144 to 624 relaxations from random starts, short hot dynamics, ligands placed anew and hops of anions. Only forms in which every ligand is whole and bonded to the reacting atom, and no other metal atom has moved by over 1.6 Å, were counted. Those counts include a deeper search, from new starts and with more moves of anions, for the surface without its Ga atom and 3 F. The vacancy was also searched without the limit on moves. Molecules' shapes and spins were searched with the learned potential OrbMol-v2. DFT relaxed the lowest one or few of each, and its own lowest is given. A lower form may exist."}, "known_errors": ["This sort missed our check against the temperatures at which chlorosilanes and TiCl₄ begin to etch fluoride powders, which tests only an order. Over 17 cases, the energy of an atom's whole removal from one flat face in r²SCAN+rVV10 put 28 of 38 like pairs (74%) in the measured order, where the mark was 75% and chance gives 50%. Those cases rest on seven slabs, and no other ligand or sort of surface was tested.", "A search with twice the effort and another seed led DFT to a form of one of the changed surfaces over 0.1 eV lower in 11 of 46 repeated cases (by up to 1.33 eV). Those repeats were made without any deeper search. On halides, slabs with 1.5 to 2.1 times the atoms changed 12 cases' energies by 0.076 eV on average (2.1% of their mean size), and by at most 0.22. VASP, on the same structures and where it found the same total moments, changed 26 cases' energies by 0.035 eV on average (1.3% of their mean size), and by at most 0.18. A finer k-mesh changed 24 cases' energies by 0.007 eV on average (0.2% of their mean size), and by at most 0.08.", "With two or more ligands on the atom, one search alone can miss a far lower form. ", "Molecules and crystals passed our check of the changes between like cases, against measured or tabulated enthalpies, which include the vibrations that these energies lack. r²SCAN+rVV10's mean errors, with their shares of the enthalpies' mean size, were 0.17 eV (5%) for 19 sublimations of halides, 0.10 eV (9%) for 13 gaseous dimers and adducts, 0.31 eV (33%) for 9 gas reactions that each exchange two to four F for Cl (half of it from InF₃ alone) and 0.33 eV (35%) for 4 reactions that form gaseous acetylacetonates. In the first two groups its values mostly lie above the enthalpies. On r²SCAN+rVV10's structures the four shares were 4, 8, 50 and 52% in HSE06-D3(BJ); 11, 10, 39 and 46% in rev-vdW-DF2; 43, 42, 41 and 53% in RPBE; 4, 5, 35 and 24% in ωB97M-V.", "Energies are electronic ones, extrapolated to no smearing, with no zero-point, thermal or entropy terms and no spin–orbit coupling. They hold for this slab and coverage, and the slab's size wasn't varied for this case.", "These are differences between minima. No barrier was calculated, nor any decomposition of the ligands, and each gas is the one written molecule, though some would condense or form larger ones."], "values": [{"quantity": "energy to take up the last ligand from its acid", "definition": "[the starting surface] + iPrOH → [the surface with 1 OiPr on its Ga atom and 1 F fewer] + HF", "eV": {"r²SCAN+rVV10": -0.5, "HSE06-D3(BJ)": -0.52, "rev-vdW-DF2": -0.49, "RPBE": 0.1, "ωB97M-V": -0.54}, "agreement": "The 4 methods with dispersion agree on the sign, and span 0.05 eV, or 10% of r²SCAN+rVV10's value. RPBE, without dispersion, has the opposite sign to r²SCAN+rVV10."}, {"quantity": "energy for the atom to leave with its ligands", "definition": "[the surface with 1 OiPr on its Ga atom and 1 F fewer] → [the surface without its Ga atom and 3 F] + GaF₂(OiPr)", "eV": {"r²SCAN+rVV10": 5.59, "HSE06-D3(BJ)": 5.0, "rev-vdW-DF2": 4.57, "RPBE": 2.36, "ωB97M-V": 5.57}, "agreement": "The 4 methods with dispersion agree on the sign, and span 1.02 eV, or 18% of r²SCAN+rVV10's value. RPBE, without dispersion, has the same sign as r²SCAN+rVV10."}, {"quantity": "energy for the atom to leave as its plain halide", "definition": "[the starting surface] → [the surface without its Ga atom and 3 F] + GaF₃", "eV": {"r²SCAN+rVV10": 4.97, "HSE06-D3(BJ)": 4.35, "rev-vdW-DF2": 3.98, "RPBE": 2.21, "ωB97M-V": 4.9}, "agreement": "The 4 methods with dispersion agree on the sign, and span 0.99 eV, or 20% of r²SCAN+rVV10's value. RPBE, without dispersion, has the same sign as r²SCAN+rVV10."}, {"quantity": "energy of the whole removal from this site", "definition": "[the starting surface] + iPrOH → [the surface without its Ga atom and 3 F] + GaF₂(OiPr) + HF", "eV": {"r²SCAN+rVV10": 5.09, "HSE06-D3(BJ)": 4.48, "rev-vdW-DF2": 4.08, "RPBE": 2.45, "ωB97M-V": 5.04}, "agreement": "The 4 methods with dispersion agree on the sign, and span 1.01 eV, or 20% of r²SCAN+rVV10's value. RPBE, without dispersion, has the same sign as r²SCAN+rVV10."}, {"quantity": "energy of the vacancy's healing", "definition": "[the surface without its Ga atom and 3 F] → [the surface without its Ga atom and 3 F, with its other metal atoms free to change sites]", "eV": {"r²SCAN+rVV10": -1.22, "HSE06-D3(BJ)": -1.05, "rev-vdW-DF2": -0.94, "RPBE": -0.64, "ωB97M-V": -1.12}, "agreement": "The 4 methods with dispersion agree on the sign, and span 0.28 eV, or 23% of r²SCAN+rVV10's value. RPBE, without dispersion, has the same sign as r²SCAN+rVV10."}], "notes": ["The energies of leaving and removal are to the vacancy at the atom's own site. Adding the energy of healing gives them once its neighbours have moved."], "states": {"about": "All of these are r²SCAN+rVV10's, unless a key names another method. An atom's number is its place in the cell, and a bonded neighbour is any atom within about 1.3 times the sum of the covalent radii. A slab's gap and edges are those of the whole thin slab at its k-points, surface states and underside included, so they aren't the material's own. Where a molecule has no bound empty level, its LUMO is a state of its box. The dipole is the whole cell's, and is positive where its positive end is on top. Numbers differ from state to state. Positions are those of the reacting atom, its ligands and their bonded neighbours, or of the atoms around a vacancy, with the vacuum along +z.", "each": [{"state": "the starting surface", "formula": "Ga₄₈O₅₆F₃₂", "bonded_neighbours_Å": {"Ga125": "O102 1.85, O116 1.87, F109 1.93, F131 1.94, F129 1.98"}, "bonds_that_tie_it_to_the_surface_Å": {"Ga125": [1.85, 1.87, 1.93, 1.94, 1.98]}, "bader_charges_e": {"Ga125": 2.11}, "gap_eV": {"r²SCAN+rVV10": 3.34, "HSE06-D3(BJ)": 4.58}, "band_edges_from_the_vacuum_eV": {"r²SCAN+rVV10": {"highest_filled": -8.92, "lowest_empty": -5.59}, "HSE06-D3(BJ)": {"highest_filled": -9.83, "lowest_empty": -5.24}}, "dipole_e_Å": 0.0, "positions_Å": "O102 4.33 -0.01 13.62; F109 5.69 2.14 14.81; O116 2.88 2.11 14.84; Ga125 4.26 0.91 15.23; F129 5.79 0.00 16.08; F131 2.89 0.00 16.27"}, {"state": "the surface with 1 OiPr on its Ga atom and 1 F fewer", "formula": "Ga₄₈C₃H₇O₅₇F₃₁", "other_starts_relaxed_by_dft_lie_higher_by_eV": [0.0, 0.12, 0.12], "bonded_neighbours_Å": {"Ga125": "O102 1.86, O116 1.89, O136 1.98, F109 1.98, F130 2.00"}, "bonds_that_tie_it_to_the_surface_Å": {"Ga125": [1.86, 1.89, 1.98, 2.0]}, "ligands'_bonds_to_metal_atoms_Å": ["OiPr: O136–Ga125 1.98, O136–Ga126 1.95"], "rise_from_its_starting_place_Å": 0.04, "bader_charges_e": {"Ga125": 2.06, "O136": -1.17, "sum over the ligands": -0.53}, "gap_eV": {"r²SCAN+rVV10": 3.35, "HSE06-D3(BJ)": 4.57}, "band_edges_from_the_vacuum_eV": {"r²SCAN+rVV10": {"highest_filled": -8.13, "lowest_empty": -4.79}, "HSE06-D3(BJ)": {"highest_filled": -9.01, "lowest_empty": -4.45}}, "dipole_e_Å": 0.58, "positions_Å": "O102 4.34 0.00 13.64; F109 5.71 2.19 14.78; O116 2.91 2.09 14.86; Ga125 4.30 0.89 15.27; Ga126 7.29 -0.88 15.25; F130 2.83 -0.02 16.27; O136 5.83 0.02 16.18; C137 6.14 0.56 17.51; C138 4.94 1.35 17.98; C139 6.48 -0.60 18.42; H140 7.00 1.23 17.39; H141 5.17 1.86 18.92; H142 4.08 0.71 18.15; H143 4.69 2.17 17.29; H144 5.63 -1.27 18.52; H145 6.78 -0.24 19.40; H146 7.33 -1.18 18.02"}, {"state": "iPrOH", "formula": "C₃H₈O", "bonded_neighbours_Å": {"H1": "O2 0.96"}, "bader_charges_e": {"H1": 0.55, "O2": -1.11}}, {"state": "HF", "formula": "HF", "bonded_neighbours_Å": {"H1": "F2 0.92"}, "bader_charges_e": {"H1": 0.72, "F2": -0.72}}, {"state": "the surface without its Ga atom and 3 F", "formula": "Ga₄₇O₅₆F₂₉", "other_starts_relaxed_by_dft_lie_higher_by_eV": [0.31], "bonded_neighbours_Å": {"Ga125": "F129 1.74, O103 1.90, O102 1.94, O115 1.96, O113 2.07", "O115": "Ga117 1.78, Ga99 1.89, Ga125 1.96", "O102": "Ga81 1.84, Ga98 1.87, Ga125 1.94", "Ga117": "F131 1.72, F110 1.94, O115 1.78, O90 1.88", "F129": "Ga125 1.74", "F127": "Ga124 1.72", "Ga97": "O112 1.91, O101 1.92, O85 1.93, O105 2.07, O73 2.13, F110 1.94", "Ga124": "F127 1.72, F109 1.87, O114 1.83, O101 1.87"}, "gap_eV": {"r²SCAN+rVV10": 3.19, "HSE06-D3(BJ)": 4.46}, "dipole_e_Å": -0.48, "positions_Å": "Ga97 4.27 13.74 13.60; O102 1.35 11.76 13.66; O115 -0.17 13.72 14.86; Ga117 1.11 14.94 15.05; Ga124 4.48 10.82 15.21; Ga125 -0.06 11.77 14.98; F127 4.19 11.77 16.62; F129 -0.16 11.69 16.72"}, {"state": "GaF₂(OiPr)", "formula": "GaC₃H₇OF₂", "bonded_neighbours_Å": {"Ga1": "F2 1.72, F3 1.74, O4 1.75"}, "bader_charges_e": {"Ga1": 1.97, "F2": -0.71, "F3": -0.72, "O4": -1.14}, "homo_lumo_gap_eV": {"r²SCAN+rVV10": 5.19, "HSE06-D3(BJ)": 6.3}, "positions_Å": "Ga1 9.08 9.09 7.25; F2 9.31 10.49 6.26; F3 9.29 7.58 6.42; O4 8.67 9.29 8.94; C5 8.48 8.13 9.78; C6 9.76 7.33 9.87; C7 7.31 7.30 9.30; H8 8.25 8.56 10.76; H9 10.59 7.96 10.20; H10 10.01 6.88 8.90; H11 9.66 6.51 10.59; H12 7.53 6.86 8.32; H13 6.41 7.92 9.21; H14 7.10 6.48 9.99"}, {"state": "GaF₃", "formula": "GaF₃", "bonded_neighbours_Å": {"Ga1": "F4 1.72, F2 1.72, F3 1.72"}, "bader_charges_e": {"Ga1": 2.07, "F4": -0.69}}, {"state": "the surface without its Ga atom and 3 F, with its other metal atoms free to change sites", "formula": "Ga₄₇O₅₆F₂₉", "other_starts_relaxed_by_dft_lie_higher_by_eV": [0.27, 0.5], "bonded_neighbours_Å": {"Ga124": "O112 1.88, O114 1.89, O102 1.91, O103 1.95, F127 1.94", "O114": "Ga116 1.81, Ga124 1.89, Ga99 1.94", "O102": "Ga81 1.82, Ga98 1.89, Ga124 1.91", "Ga116": "F130 1.72, F126 1.92, O114 1.81, O90 1.85", "F127": "Ga125 1.87, Ga124 1.94", "Ga97": "O85 1.89, O111 1.89, O101 1.93, O105 2.02, O73 2.20, F126 1.94", "Ga98": "O86 1.87, O112 1.88, O102 1.89, O107 1.96, O74 1.98", "Ga125": "F128 1.86, F127 1.87, F110 1.90, F109 1.90, O103 2.02, O104 2.03"}, "gap_eV": {"r²SCAN+rVV10": 3.37, "HSE06-D3(BJ)": 4.61}, "dipole_e_Å": -0.31}]}, "run_times": ["r²SCAN+rVV10 relaxation in our DFT code, with the learned potential PET-MAD choosing the steps, 11 runs (132 to 146 atoms): 33 to 282 s each on 16 vCPUs (AMD EPYC, Intel Xeon).", "r²SCAN+rVV10 single point in our DFT code, with a search for lower electronic states, 11 runs (132 to 146 atoms): 56 to 130 s each on 16 vCPUs (AMD EPYC, Intel Xeon).", "search for low forms with the learned potential PET-MAD and D3(BJ), 3 runs (132 to 146 atoms): 1,232 to 3,575 s each on 16 vCPUs (AMD EPYC, Intel Xeon).", "search for low forms with the learned potential PET-MAD and D3(BJ), 3 runs (132 to 136 atoms): 1,759 to 1,982 s each on 32 vCPUs (AMD EPYC, Intel Xeon).", "rev-vdW-DF2 single point in our DFT code, with a search for lower electronic states, 4 runs (132 to 146 atoms): 44 to 90 s each on 16 vCPUs (AMD EPYC, Intel Xeon).", "RPBE single point in our DFT code, with a search for lower electronic states, 4 runs (132 to 146 atoms): 32 to 71 s each on 16 vCPUs (AMD EPYC).", "HSE06-D3(BJ) single point in our DFT code, with a search for lower electronic states, 3 runs (132 to 136 atoms): 14 to 20 s each on one H200.", "ωB97M-V single point in our DFT code, with a search for lower electronic states, 3 runs (132 to 136 atoms): 28 to 46 s each on one H200.", "HSE06-D3(BJ) single point in our DFT code, with a search for lower electronic states (146 atoms): 18 s on one H100.", "ωB97M-V single point in our DFT code, with a search for lower electronic states (146 atoms): 44 s on one H100.", "search for a molecule's low forms with the learned potential OrbMol-v2, 4 runs (2 to 14 atoms): 16 to 33 s each on 8 vCPUs (AMD EPYC).", "r²SCAN+rVV10 relaxation of a molecule in our DFT code, with the learned potential OrbMol-v2 choosing the steps, 4 runs (2 to 14 atoms): 12 to 35 s each on 16 vCPUs (AMD EPYC).", "r²SCAN+rVV10 single point of a molecule in our DFT code, with a search for lower electronic states, 4 runs (2 to 14 atoms): 29 to 193 s each on 8 vCPUs (AMD EPYC, Intel Xeon).", "rev-vdW-DF2 single point of a molecule in our DFT code, with a search for lower electronic states, 4 runs (2 to 14 atoms): 18 to 142 s each on 8 vCPUs (AMD EPYC, Intel Xeon).", "RPBE single point of a molecule in our DFT code, with a search for lower electronic states, 4 runs (2 to 14 atoms): 9 to 90 s each on 8 vCPUs (AMD EPYC, Intel Xeon).", "HSE06-D3(BJ) single point of a molecule in our DFT code, with a search for lower electronic states, 3 runs (2 to 12 atoms): 19 to 32 s each on 8 vCPUs (AMD EPYC).", "a run of our DFT code that needed more memory (12 atoms): 41 s on 8 vCPUs (AMD EPYC).", "ωB97M-V single point of a molecule in our DFT code, with a search for lower electronic states (12 atoms): 16 s on one H200.", "ωB97M-V single point of a molecule in our DFT code, with a search for lower electronic states, 2 runs (2 to 4 atoms): 61 to 66 s each on 8 vCPUs (AMD EPYC).", "HSE06-D3(BJ) single point of a molecule in our DFT code, with a search for lower electronic states (14 atoms): 13 s on one H100.", "ωB97M-V single point of a molecule in our DFT code, with a search for lower electronic states (14 atoms): 19 s on one H100."]}